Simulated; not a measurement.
{"film": "amorphous In–Ga–Zn oxide (In:Ga:Zn = 5:1:3)", "defect": "an oxygen vacancy", "series": "Oxygen vacancies in amorphous In–Ga–Zn oxide (In:Ga:Zn = 5:1:3), from site to site", "method": "Plane-wave PAW DFT in our DFT code, at the one k-point (¼, ¼, ¼) and at the film's own fixed lattice. r²SCAN found the structures, with the middle of a smooth cutoff at 330 eV in the searches and then at 540 eV. HSE06, DD-PBE0 and HISS are single points at those structures, at 510 eV. DD-PBE0 has 1/ε∞ = 0.255 of exact exchange, by the film's calculated ε∞, and HISS is a double range-separated hybrid. An even number of electrons was relaxed without spin, and then tested for a lower magnetic state in r²SCAN, but in the hybrids only at saddles with a narrow gap. \"HSE06, relaxed\" is no single point, but has each structure converged again in HSE06. At each charge DFT relaxed starting structures about the site, and for a full shell that stayed there a learned potential proposed more. The lowest form at the site was taken, which needn't be the lowest in the cell. Where hops were searched, it then settled, step by step, into any lower minimum that it reaches with its electrons kept, either over less than 0.2 eV or, if that minimum is no hop away, by a way no higher than its lowest hop. Values are for the settled form unless they say otherwise. A vacancy lies at that O site of the perfect film which is left over when all O are matched to those by the least movement, so it can move while trapped electrons stay on some of the same metals. An ionised one often settles at another site, and its main level then includes that move. Annealing, which wasn't done, would let an ionised one find lower sites and the glass close up further about it, and so raise its levels. A formation energy has the Fermi level at the conduction edge, counts O from ½O₂ and H from ½H₂ at rest, and has Kumagai and Oba's correction for a charge's images. A level (q/q′) is the Fermi level at which those charges tie. Levels are counted from the same method's conduction edge in the perfect cell, with its atoms at rest, so a negative one is in the gap and a positive one in the band. That edge is at Γ, from a 2×2×2 mesh. Electrons that spread over more than a quarter of the atoms are the band's, and give no value. Atoms' shares and charges, lengths and harmonic wavenumbers are r²SCAN's. A free energy adds the ideal gas and three modes for each atom that comes or goes, and no other change in the film's vibrations or edges. To see whether the glass itself had relaxed, each full shell's form was undone, with any missing O put back in the best of up to 25 holes. A form one hop away wasn't, and may include such a gain. It's the end of one of the lowest few hops, and others may end lower. In, Ga and Zn count as bonded to O within 2.65, 2.35 and 2.5 Å, and to H within 2.45, 2.2 and 2.25. A bond to O is broken or made if it passes that by 0.15 Å on both sides. Coordinates are in Å from the O, the vacant site, the H or the middle of two H.", "film's_making": "The film is modelled by 6 cubic, periodic and stoichiometric cells of 168 atoms, with no surface and no hydrogen of their own. A learned potential cooled each from a melt, at 10 K/ps from 1,900 to 700 K, at no pressure. 2 more of this film's cells were dropped for beginning to crystallise. r²SCAN relaxed the cells to zero pressure, though a cube keeps a shear stress of about 1 GPa, and aged them: it put a vacancy (neutral, and +2) or a proton at each O, or a hydride beside each metal atom, relaxed, undid that and relaxed again, and kept any form that was over 0.04 eV lower with no O–O or metal–metal bond. A wider search can still find lower ones. A sputtered or ALD film isn't made so, and its structure may differ.", "known_errors": "At 34 sites r²SCAN's search was repeated with twice the effort and another seed. Of their 60 forms, 49 kept their energy within 0.05 eV. Seven came out lower, by up to 0.4 eV (about 30% of r²SCAN's gap), and four higher, by up to 0.75. Forms in five compositions were relaxed again in cells eight times as large, in r²SCAN at the lower cutoff and with no new search. Some bare vacancies then gave their electrons to the band, and fell by 0.4 to 1.5 eV (30% of r²SCAN's gap or more), so the small cell can hold forms that a film wouldn't. They were all three neutral ones whose filled level lay within 0.3 eV of the conduction edge, three of 13 from there to 0.7, and seven of nine at +1 within 0.6, but none of 13 deeper forms. With electrons kept at the defect, 39 levels moved by 0.05 eV (root mean square; 4% of that gap), and 81 formation energies by 0.06, but 20 others, in which more than five atoms move over 0.5 Å, by 0.18 (15%). At the same structures, 16 r²SCAN levels differed in VASP by 0.04 eV, and 40 formation energies by 0.07 (root mean squares; 3 and 5% of the gap). From each method's conduction edge, 29 levels lay on average 0.57 eV higher in r²SCAN than in the RPA with G₀W₀'s edge, and 0.40 higher in HSE06 (19 and 14% of G₀W₀'s gap). DD-PBE0's and HISS's differed from the RPA's by 2 and 5% of it (root mean squares), though their gaps are 17% wider. Where the ionised vacancy barely stays at its site, how far it settles depends on the search. ", "lab_check": "We found no measured thermodynamic level or formation energy of this defect in an amorphous film, so those and their trends with composition are unchecked. In crystalline ZnO, each method makes the vacancy deep, with no stable +1 charge, as is observed. Its filled level's depth there was 32% (1.0 eV) less than its absorption peak's energy in HSE06, which misses our bar of 0.8 eV, and 9 to 11% less in DD-PBE0 and HISS. With no bar set, 53 neutral vacancies' filled levels in amorphous InGaZnO₄ were compared with the mean optical depths of states in two sorts of transistor, which were put down to vacancies only by comparison with DFT. On average HSE06's were 17 and 31% too shallow, DD-PBE0's 36 and 13% too deep, and HISS's within 15%. HSE06's gap of amorphous InGaZnO₄ is 21% under measured ones, and DD-PBE0's and HISS's are 8 to 9% over.", "cell": {"atoms": "In40 Ga8 Zn24 O96", "side_Å": 12.96, "film's_density_g/cm³": 6.31}, "site": "cell 3, site 114 (In3Zn), an O that was chosen at random, apart from its cell's others", "that_O_in_the_perfect_film": {"its_metals_(and_how_many_O_each_has)": "Zn at 2.06 Å (5 O), In at 2.09 Å (5 O), In at 2.12 Å (6 O), In at 2.46 Å (5 O)", "Bader_charge_e": -1.29, "electron's_potential_energy_over_the_mean_at_O_eV": 0.09, "atoms_within_3.5_Å_xyz": "O 0.00 0.00 0.00; Zn -1.13 -1.64 0.53; In -0.18 2.07 -0.24; In 1.88 -0.99 0.06; In -0.71 -0.41 -2.32; O -2.21 -1.19 -1.16; O 0.57 -2.73 0.49; O 1.11 -1.41 -2.21; O -0.18 1.59 -2.50; O -2.27 2.13 0.24; O 2.90 0.62 -1.24; O -0.20 2.13 2.49; O 1.62 2.95 0.22; O -1.22 -1.92 2.62"}, "cell's_gap_eV": {"r²SCAN": 0.97, "HSE06": 2.04, "DD-PBE0": 2.78, "HISS": 2.94, "HSE06, relaxed": 2.08}, "calculated_static_permittivity_in_the_correction": 14.3, "charges": [{"charge": "+2", "starting_structures": "22, of which 22 went to another place or bonding", "has_settled_at_another_O_site": {"its_metals_(and_how_many_O_each_has)": "In at 2.07 Å (6 O), In at 2.07 Å (5 O), In at 2.12 Å (5 O)", "Bader_charge_e": -1.28, "electron's_potential_energy_over_the_mean_at_O_eV": 0.85}, "from_the_chosen_site_Å": 5.12, "film's_change": {"furthest_move": "O by 3.35 Å", "move_over_0.5_Å": "5 O and 1 Zn", "bonds_broken": "4 In–O and 2 Zn–O", "bonds_made": "5 In–O and 2 Zn–O"}, "atoms_within_3.5_Å_xyz": "In 2.05 0.34 0.43; O 1.39 0.74 -1.53; In -0.35 -0.17 -2.38; O 0.79 0.01 2.30; In -1.26 -0.26 2.10; O -1.94 -1.52 0.65; O -1.30 1.81 1.43; O -1.84 1.25 -1.78; O 2.34 -1.77 0.70; Ga -2.28 2.11 -0.16; O 0.87 -1.88 -2.46; O 2.07 2.21 1.38", "formation_energy_eV": {"r²SCAN": 1.72, "HSE06": 1.96, "DD-PBE0": 2.62, "HISS": 3.13, "HSE06, relaxed": 2.02}, "of_which_the_images'_correction_in_r²SCAN_eV": 0.39}, {"charge": "+1", "starting_structures": "3, of which 3 gave electrons to the conduction band", "no_form": "r²SCAN found none here, and the hybrids weren't tried."}, {"charge": "0", "starting_structures": "35, of which 20 gave electrons to the conduction band", "trapped_electrons": {"of_the_highest_filled_level": "In with 3 O has 24% (and gains 0.77 e), In with 4 O has 11% (and gains 0.32 e)", "closest_of_those_metals": "In–In at 3.01 Å, against 3.69 in the perfect film"}, "film's_change": {"furthest_move": "O by 1.12 Å", "move_over_0.5_Å": "2 O and 1 In", "bonds_broken": "2 In–O and 1 Ga–O", "bonds_made": "1 In–O"}, "atoms_within_3.5_Å_xyz": "In 1.58 -0.50 0.34; O -1.56 -0.45 -0.64; In -0.13 1.91 -0.24; Zn -1.15 -1.84 0.55; In -0.83 -0.36 -2.55; O 0.57 -2.68 0.60; O 0.96 -1.35 -2.29; O -0.11 1.59 -2.50; O -2.25 2.18 0.26; O -0.21 2.12 2.50; O 3.04 0.57 -1.19; O 1.64 2.99 0.20", "trapped_electrons'_Kohn–Sham_level_eV": {"r²SCAN": -0.46, "HSE06": -1.01, "DD-PBE0": -1.69, "HISS": -1.5, "HSE06, relaxed": -1.18}, "formation_energy_eV": {"r²SCAN": 3.31, "HSE06": 3.08, "DD-PBE0": 3.11, "HISS": 3.48, "HSE06, relaxed": 3.08}}], "level_(+2/0)_from_the_conduction_edge_eV": {"r²SCAN": 0.8, "HSE06": 0.56, "DD-PBE0": 0.24, "HISS": 0.18, "HSE06, relaxed": 0.53}, "stable_charge_at_the_conduction_edge,_before_any_hop": {"r²SCAN": "+2", "HSE06": "+2", "DD-PBE0": "+2", "HISS": "+2", "HSE06, relaxed": "+2"}, "those_methods_agree_on_it": true, "notes": ["At charge 0, r²SCAN's search found a way under 0.2 eV high on which it gives electrons to the conduction band."], "note_on_the_runs": "A run of rough relaxations has up to four, with the time of all and the steps of the longest.", "run_times": ["rough r²SCAN relaxations of a search, in our DFT code, 28 runs (167 to 168 atoms): 61 to 626 s each on 8 vCPUs (AMD EPYC).", "relaxations with a learned potential, and not DFT (167 atoms): 9 s on one shared H100.", "r²SCAN relaxation and single point, in our DFT code, 4 runs (167 to 168 atoms): 161 to 355 s each on 8 vCPUs (AMD EPYC, Intel Xeon).", "single points in HSE06, DD-PBE0, HISS, with the search for lower states, in our DFT code, 3 runs (167 to 168 atoms): 38 to 52 s each on one H200.", "HSE06 relaxation and single point, in our DFT code, 3 runs (167 to 168 atoms): 21 to 24 s each on one H200.", "the molecule O₂ in each method, in our DFT code (2 atoms): 43 s on one H200.", "r²SCAN force constants by finite differences, in our DFT code (168 atoms): 159 s on 8 vCPUs (AMD EPYC).", "single points in r²SCAN, HSE06, DD-PBE0, HISS, with the search for lower states, in our DFT code (168 atoms): 120 s on one H200.", "single points in HSE06, with the search for lower states, in our DFT code (168 atoms): 35 s on one H200."]}